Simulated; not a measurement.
{"formula": "La2Pt4In5", "space_group": "Fmmm", "property": "relaxed structure and formation energy", "method": {"name": "r²SCAN", "program": "our DFT code", "known_error": "On alloys and other crystals with few anions or none in our tests, it missed measured formation enthalpies by 0.05 eV per atom and volumes by 1.5% on average. Its competing phases and elements may have used any of our builds. Put on one zero, their energies agreed within 0.13 meV per atom in nine of ten, but about one magnetic run in fifty ended in another state."}, "notes": ["A learned potential took the relaxation's first steps, and DFT finished it. No distortion of lower symmetry was looked for, except any that an order of spins or orbitals brings, so the crystal may be unstable against one.", "The values with spin–orbit coupling rest on a further run, with no atom moved. All the others leave it out. In our tests on six compounds, our DFT code and VASP differed by 0.01 eV per atom on average in the coupling's effect on the formation energy.", "The hull is built from a list of measured and predicted phases of these elements, in the same method. Most of those were relaxed by a learned potential and then loosely by DFT, which in a few left the potential's cell as it was.", "In our tests the cohesive energies of 22 transition metals missed by 0.4 eV per atom on average, and a compound carries its elements' errors in proportion.", "The states at the Fermi level are averaged over about 0.1 eV.", "A label such as In1 counts that element's sites, in the structure's order.", "The formation energy is relative to double hcp La, fcc Pt and tetragonal In.", "Our list of phases has no other structure of this formula, so none was compared."], "structure": {"cell": {"a": 5.868, "b": 10.062, "c": 17.019}, "sites": [["La", "8i", 0, 0, 0.366], ["Pt", "16m", 0, 0.1464, 0.1327], ["In", "4a", 0, 0, 0], ["In", "8e", 0.25, 0.25, 0], ["In", "8f", 0.25, 0.25, 0.25]], "relaxed_in": "r²SCAN", "before_relaxation": {"source": "a guess, made by putting other elements into a known structure and scaling its cell", "space_group": "Fmmm", "cell": {"a": 5.88, "b": 10.189, "c": 17.07}, "sites": [["La", "8i", 0, 0, 0.3707], ["Pt", "16m", 0, 0.1592, 0.1311], ["In", "4a", 0, 0, 0], ["In", "8e", 0.25, 0.25, 0], ["In", "8f", 0.25, 0.25, 0.25]]}}, "values": {"formation_energy_eV_per_atom": -0.758, "energy_above_hull_meV_per_atom": 141, "cohesive_energy_eV_per_atom": 4.63, "band_gap_eV": 0.0, "states_at_fermi_level_per_eV_per_atom": 0.34, "unenhanced_sommerfeld_coefficient_mJ_per_K2_per_mol_of_atoms": 0.8, "density_g_per_cm3": 10.79, "volume_Å3_per_atom": 22.84, "magnetic_order": "none", "formation_energy_with_spin_orbit_eV_per_atom": -0.735, "band_gap_with_spin_orbit_eV": 0.0, "states_at_fermi_level_with_spin_orbit_per_eV_per_atom": 0.34, "dimensions_of_bonding": 3, "is_polar": false, "nearest_neighbours_Å": {"Pt–In": 2.69, "La–Pt": 3.28}, "neighbours": {"La": "6 Pt (4 at 3.28 and 2 at 3.56 Å) and 10 In (4 at 3.52, 4 at 3.70 and 2 at 3.72 Å)", "Pt": "5 In (2 at 2.69, 1 at 2.70 and 2 at 2.89 Å), 1 Pt at 2.95 Å and 3 La (2 at 3.28 and 1 at 3.56 Å)", "In1": "4 Pt at 2.70 Å, 4 In at 2.91 Å and 4 La at 3.72 Å [icosahedron]", "In2": "4 Pt at 2.89 Å, 4 In (2 at 2.91 and 2 at 2.93 Å) and 4 La at 3.70 Å [distorted icosahedron]", "In3": "4 Pt at 2.69 Å, 2 In at 2.93 Å and 4 La at 3.52 Å"}, "lowest_mixture_of_other_formulas": [{"formula": "LaPt2In2", "space_group": "P2_1/m", "share_of_atoms": 0.455, "formation_energy_eV_per_atom": -0.937, "structure_is_by_analogy": true}, {"formula": "La2Pt3In4", "space_group": "Pnma", "share_of_atoms": 0.409, "formation_energy_eV_per_atom": -0.954, "structure_is_by_analogy": true}, {"formula": "PtIn2", "space_group": "Fm-3m", "share_of_atoms": 0.136, "formation_energy_eV_per_atom": -0.608, "structure_is_from": "the Materials Project"}], "energy_above_that_mixture_meV_per_atom": 141}, "notes_on_the_results": {"notes": ["No lower state came from starting with parallel or opposed spins."]}, "run_times": {"relaxation_and_ground_state": ["The learned potential PET-MAD, first guess at the structure, which DFT may not use (11 atoms): 16 s on 4 vCPUs (AMD EPYC).", "Our DFT code, r²SCAN single point, 8 runs (11 atoms): from 11 s (135 k-points, light settings) to 35 s (135 k-points, spin-polarised, light settings) on 4 vCPUs, summing to 2.9 min.", "Our DFT code, r²SCAN single point, 4 runs (22 atoms, 72 k-points, spin-polarised, light settings): 14 to 20 s each on 16 vCPUs (AMD EPYC), summing to 66 s.", "Our DFT code, r²SCAN relaxation (11 atoms, 189 k-points, 6 steps): 16 s on 16 vCPUs (AMD EPYC).", "Our DFT code, r²SCAN single point with band energies (11 atoms, 192 k-points, bands at 162 k-points): 17 s on 16 vCPUs (AMD EPYC).", "Our DFT code, r²SCAN single point with density of states (11 atoms, 75 k-points, 600-point k-mesh for the density of states): 12 s on 16 vCPUs (AMD EPYC).", "Our DFT code, r²SCAN+SOC single point with density of states (11 atoms, 75 k-points, 600-point k-mesh for the density of states): 31 s on 16 vCPUs (AMD EPYC).", "Together these used 51 vCPU-minutes."]}}